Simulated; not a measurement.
{"formula": "Tl2Ag2HgF6", "space_group": "C2/m", "property": "refractive index and optical absorption", "method": {"name": "r²SCAN by independent particles, moved to HSE06's gap, without excitons, local fields, phonons or spin–orbit coupling", "program": "dft", "known_error": "In our tests on 54 crystals with direct gaps over 1.2 eV, it missed the refractive index measured below the gap by 3% on average, while Abbe numbers were about a quarter too high, and absorption near the edge was often only half the measured."}, "notes": ["If p, d or f levels of Tl and Hg form a band edge, spin–orbit coupling mixes them, which can brighten a weak or forbidden transition, though not one that parity forbids.", "The onsets share the error of HSE06's gap. In our tests on 80 compounds of Cu or Ag, HSE06 missed the measured gap by 0.35 eV on average, and was usually too narrow.", "In our tests on five halides of Tl or Pb, HSE06's gap with the coupling was 0.4 to 1.0 eV narrower than the measured one.", "Coordinates of k are in the reciprocal axes of the conventional cell.", "The remaining notes are on the crystal's structure and ground state.", "r²SCAN puts Cu's and Ag's filled d levels too high, so such a compound's gap is typically 1 to 2 eV too narrow, and can close."], "caution": "Some of these results are doubtful; see the notes after them.", "values": {"refractive_index_at_long_wavelengths": 1.96, "electronic_permittivity": 3.85, "refractive_index_at_589_nm": 2.05, "refractive_index_at_589_nm_by_polarisation": {"along b": 1.95, "at 50° from c": 1.99, "at 23° from a": 2.19}, "birefringence_at_long_wavelengths": 0.197, "birefringence_at_589_nm": 0.236, "abbe_number": 14, "onset_of_direct_absorption_at_1_per_μm_eV": 3.48, "onset_above_band_gap_eV": 0.23, "onset_of_direct_absorption_at_10_per_μm_eV": 3.56, "direct_absorption_at_589_nm_per_μm": 0, "efficiency_of_an_ideal_solar_cell_0.5_μm_thick_by_direct_absorption_percent": 1.2}, "structure": {"cell": {"a": 11.861, "b": 6.046, "c": 6.037, "beta": 117.22}, "sites": [["Tl", "4i", 0.252, 0, 0.8285], ["Ag", "4i", 0.4007, 0, 0.5637], ["Hg", "2a", 0, 0, 0], ["F", "4i", 0.2178, 0, 0.2165], ["F", "8j", 0.0653, 0.2572, 0.7975]], "relaxed_in": "r²SCAN", "starting_structure": "a calculated one from the Alexandria database"}, "ground_state": {"method": "r²SCAN", "program": "dft", "energy_above_hull_meV_per_atom": 56, "magnetic_order": "none"}, "notes_on_the_results": {"notes": ["Every transition is moved up by 0.97 eV, which makes the least direct gap 3.48 eV, as in HSE06. The band gap in HSE06 is 3.26 eV, and without phonons nothing is absorbed between the two.", "The transition across r²SCAN's least direct gap, at a point near k = (1.13, 0, −0.15), is weak: its Kane energy 2|p|²/m is 0.82 eV, as a mean over polarisations. No transition at that point up to 3.0 eV higher has a mean Kane energy of 1 eV. But absorption is strong just above that gap, so the transition across the least direct gap doesn't describe the edge.", "The polarisations' onsets lie close together: their spread, from where one reaches 1 per μm to where all do, is 0.02 eV.", "Up to 10 eV, the mean ε₂, smoothed by 0.1 eV, has peaks of 3.2 at 4.1 eV, 3.0 at 5.8 eV and 3.6 at 8.0 eV.", "Spin–orbit coupling, which is left out, narrows the least direct gap by 0.06 eV, and may move the onsets by as much."]}, "run_times": {"this_property": ["HSE06 single point with band energies (11 atoms, 48 k-points, bands at 3 k-points): 16 s on 16 vCPUs (Intel Xeon).", "r²SCAN single point with independent-particle optics (11 atoms, 96 k-points, 48-point k-mesh for the optics, 102 bands, k·p interpolation between the k-points): 50 s on 4 vCPUs (Intel Xeon).", "r²SCAN single point with independent-particle optics (11 atoms, 96 k-points, 1 k-point for the optics, 20 empty bands): 20 s on 4 vCPUs (Intel Xeon).", "Together these used 8.9 vCPU-minutes."]}}